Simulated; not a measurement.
{"formula": "LaIrPtGe2", "space_group": "P4/nmm", "property": "band gap", "method": {"name": "HSE06, without phonons or spin–orbit coupling", "program": "dft", "known_error": "In our tests HSE06 closed several narrow gaps, of up to 0.3 eV, and an optical one of 0.75 eV. A zero can also be false where the real crystal has a lower symmetry."}, "values": {"band_gap_eV": 0.0, "band_gap_with_spin_orbit_eV": null}, "structure": {"origin_choice": 2, "cell": {"a": 4.295, "c": 10.291}, "sites": [["La", "2c", 0.25, 0.25, 0.2532], ["Ir", "2a", 0.75, 0.25, 0], ["Pt", "2c", 0.25, 0.25, 0.6293], ["Ge", "2b", 0.75, 0.25, 0.5], ["Ge", "2c", 0.25, 0.25, 0.8739]], "relaxed_in": "r²SCAN", "starting_structure": "a calculated one from the Open Quantum Materials Database"}, "ground_state": {"method": "r²SCAN", "program": "dft", "energy_above_hull_meV_per_atom": 0, "band_gap_eV": 0.0, "band_gap_with_spin_orbit_eV": 0.0, "magnetic_order": "none"}, "notes_on_the_results": {"notes": ["HSE06 with spin–orbit coupling wasn't run, since so plain a metal would have no gap with it either."]}, "run_times": {"this_property": ["HSE06 single point with band energies (10 atoms, 147 k-points, bands at 7 k-points): 37 s on 16 vCPUs (AMD EPYC)."]}}